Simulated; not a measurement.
{"conductor": "PtSi (MnP type)", "space_group": "Pnma (62)", "shape": "a free-standing (010) film", "atoms_in_the_bare_cut's_repeat": "Pt10Si10", "nominal_thickness_nm_at_r²SCAN's_lattice": 0.9, "series": ["The (010) films of PtSi (MnP type)"], "about": "The ballistic conductance counts the channels that are open along the current, with the atoms at rest. It's the most that this perfect periodic structure could pass, with ideal contacts, and isn't a resistivity: a real line conducts far less once it's longer than a mean free path, and roughness can scatter its surface's states most.", "method": "Plane-wave PAW DFT in VASP, in r²SCAN, PBEsol, RPBE and PBEsol+SOC, at 450 eV, with the datasets Si and Pt, about 15 Å of vacuum and no dipole correction. The structure is r²SCAN's, and in PBEsol and RPBE it's scaled evenly to that method's own bulk volume, without being relaxed again. PBEsol+SOC adds spin–orbit coupling to PBEsol's converged potential, without further self-consistency. The self-consistent run, which gives the work function, has a Gaussian smearing of 0.06 eV, and k-points that span 60 Å or more. In its fixed potential we took the bands and their slopes at 64 k-points in r²SCAN. Our own script then continued each level linearly across its cell of that mesh, found the chemical potential at 300 K, and averaged the number of open channels over the electrons' energies. The bulk's values are calculated likewise, along the same direction. The nominal thickness is that of a layer that holds the conductor's atoms at the bulk's mean volume for an atom. The excess energy is at 0 K, over as much of the bulk crystal as its atoms make. 1 fΩ m² is 10⁻¹⁵ Ω m², and one quantum is 77.5 µS.", "structure_found_by": "It's a flat cut through the crystal. It keeps r²SCAN's bulk lattice along its plane, in the shortest repeat. PBEsol relaxed all its atoms, both as cut and from a shaken start with no symmetry. The shaken one ended no lower, to within 7 meV, so r²SCAN then relaxed the other. Longer repeats and other packings weren't searched, so it needn't be the lowest form, and a real film might reconstruct or break up. r²SCAN's relaxation has 0.1 eV of smearing, and k-points that span 40 Å or more. With those it also tried a start with parallel moments and one with mixed signs. No moment of 0.1 μB stayed that lowers the cell by 3 meV, so the final runs start with no spin.", "tests": "Our sums gave free electrons' exact conductance within 1% in one, two and three dimensions, but they can miscount at a node or a small gap, usually upwards, unless the mesh there is very fine. Several metals' bulk conductances are within about 1% of those that a second code, our DFT code, gave by another method, and CoSi's and CuAl2's within 3%. A finer mesh moved most tested bulks' by at most about 1%. In seven films, of Cu, Ru, Mo, NiAl, MoP, CoSi and NbAs, a cutoff of 600 eV, 5 Å more vacuum, denser k-points or a finer mesh for the bands moved r²SCAN's conductance by at most 1.1%, its excess energy by 0.4% and its work function by 0.03 eV (0.7%). ", "lab_check": "The conductance hasn't been checked against measurements. The work functions missed our check, on 24 clean faces of ten elements, in films of 1.5 nm or more, against Derry, Kern and Worth's recommended values (as arXiv:1902.07811 quotes them). On average r²SCAN's were 0.28 eV (5.9%) off, PBEsol's 0.20 eV (4.2%) and RPBE's 0.41 eV (8.7%), mostly too low, where our mark was 5%. Their changes between faces were 38 to 43% off, against a mark of 35%, though about 89% had the right sign.", "results": {"r²SCAN": {"ballistic_conductance_along": {"[100]": {"in_quanta_of_2e2_over_h_per_nm_of_width": 4.5, "per_area_of_the_cross_section_per_fOhm_m2": 0.386, "the_bulk's_per_fOhm_m2": 0.456, "over_the_bulk's": 0.846, "quanta_with_the_chemical_potential_shifted_by_eV": {"-0.2": 5.0, "-0.1": 4.91, "+0.1": 4.41, "+0.2": 4.73}}, "[001]": {"in_quanta_of_2e2_over_h_per_nm_of_width": 2.75, "per_area_of_the_cross_section_per_fOhm_m2": 0.236, "the_bulk's_per_fOhm_m2": 0.391, "over_the_bulk's": 0.603, "quanta_with_the_chemical_potential_shifted_by_eV": {"-0.2": 3.29, "-0.1": 3.19, "+0.1": 3.01, "+0.2": 3.82}}}, "density_of_states_at_the_chemical_potential_per_eV_and_atom_of_the_conductor": 0.274, "the_bulk's_density_of_states": 0.222, "work_function_eV": 5.02, "excess_energy_eV_per_atom": 0.326, "excess_energy_per_nominal_surface_J_m2": 1.56}, "PBEsol": {"lengths_scaled_by": 0.9954, "ballistic_conductance_along": {"[100]": {"in_quanta_of_2e2_over_h_per_nm_of_width": 4.59, "per_area_of_the_cross_section_per_fOhm_m2": 0.395, "the_bulk's_per_fOhm_m2": 0.45, "over_the_bulk's": 0.878, "quanta_with_the_chemical_potential_shifted_by_eV": {"-0.2": 5.03, "-0.1": 4.74, "+0.1": 4.38, "+0.2": 4.72}}, "[001]": {"in_quanta_of_2e2_over_h_per_nm_of_width": 2.77, "per_area_of_the_cross_section_per_fOhm_m2": 0.239, "the_bulk's_per_fOhm_m2": 0.398, "over_the_bulk's": 0.601, "quanta_with_the_chemical_potential_shifted_by_eV": {"-0.2": 3.38, "-0.1": 3.13, "+0.1": 3.17, "+0.2": 3.94}}}, "density_of_states_at_the_chemical_potential_per_eV_and_atom_of_the_conductor": 0.294, "the_bulk's_density_of_states": 0.233, "work_function_eV": 5.0, "excess_energy_eV_per_atom": 0.351, "excess_energy_per_nominal_surface_J_m2": 1.7}, "RPBE": {"lengths_scaled_by": 1.0107, "ballistic_conductance_along": {"[100]": {"in_quanta_of_2e2_over_h_per_nm_of_width": 4.41, "per_area_of_the_cross_section_per_fOhm_m2": 0.374, "the_bulk's_per_fOhm_m2": 0.434, "over_the_bulk's": 0.861, "quanta_with_the_chemical_potential_shifted_by_eV": {"-0.2": 5.88, "-0.1": 5.06, "+0.1": 4.42, "+0.2": 4.6}}, "[001]": {"in_quanta_of_2e2_over_h_per_nm_of_width": 2.73, "per_area_of_the_cross_section_per_fOhm_m2": 0.231, "the_bulk's_per_fOhm_m2": 0.384, "over_the_bulk's": 0.602, "quanta_with_the_chemical_potential_shifted_by_eV": {"-0.2": 3.71, "-0.1": 3.25, "+0.1": 2.99, "+0.2": 3.79}}}, "density_of_states_at_the_chemical_potential_per_eV_and_atom_of_the_conductor": 0.314, "the_bulk's_density_of_states": 0.243, "work_function_eV": 4.84, "excess_energy_eV_per_atom": 0.264, "excess_energy_per_nominal_surface_J_m2": 1.24}, "PBEsol+SOC": {"lengths_scaled_by": 0.9954, "ballistic_conductance_along": {"[100]": {"in_quanta_of_2e2_over_h_per_nm_of_width": 4.66, "per_area_of_the_cross_section_per_fOhm_m2": 0.401, "the_bulk's_per_fOhm_m2": 0.451, "over_the_bulk's": 0.89, "quanta_with_the_chemical_potential_shifted_by_eV": {"-0.2": 4.78, "-0.1": 4.87, "+0.1": 4.51, "+0.2": 4.54}}, "[001]": {"in_quanta_of_2e2_over_h_per_nm_of_width": 2.97, "per_area_of_the_cross_section_per_fOhm_m2": 0.256, "the_bulk's_per_fOhm_m2": 0.39, "over_the_bulk's": 0.657, "quanta_with_the_chemical_potential_shifted_by_eV": {"-0.2": 3.07, "-0.1": 3.06, "+0.1": 3.09, "+0.2": 3.43}}}, "density_of_states_at_the_chemical_potential_per_eV_and_atom_of_the_conductor": 0.326, "the_bulk's_density_of_states": 0.242}}, "agreement_on_the_conductance_per_area": {"[100]": {"range_across_methods_as_percent_of_their_mean": 7, "it_is": "below the bulk's in every method"}, "[001]": {"range_across_methods_as_percent_of_their_mean": 10, "it_is": "below the bulk's in every method"}}, "inside_the_film": {"about": "In r²SCAN. The shares of the conductance along [100] weigh each state by its projections on the atoms' spheres, which favour d orbitals.", "layers": 5, "spacings_of_the_top_layers_in_the_bulk_and_here_A": [[1.807, 1.676], [1.807, 1.815], [1.807, 1.815]], "percent_of_the_conductance_by_layer_from_the_top": [["Pt2Si2", 24.8], ["Pt2Si2", 17.0], ["Pt2Si2", 16.3], ["Pt2Si2", 17.0], ["Pt2Si2", 24.8]]}, "structure_in_r²SCAN": {"repeat_A": [[5.6158, 0.0, 0.0], [0.0, 5.953, 0.0]], "currents'_directions": {"[100]": [1.0, 0.0, 0.0], "[001]": [0.0, -1.0, 0.0]}, "atoms_A": [["Pt", 2.849, -1.81, 7.698], ["Pt", 5.657, -1.167, 7.698], ["Si", 3.813, 0.367, 7.52], ["Si", 1.005, -3.344, 7.52], ["Pt", 2.829, 1.764, 9.29], ["Pt", 5.637, 1.212, 9.29], ["Si", 1.76, -0.48, 9.279], ["Si", 4.568, -2.497, 9.279], ["Pt", 2.744, -1.82, 11.1], ["Pt", 5.552, -1.156, 11.1], ["Si", 3.792, 0.49, 11.1], ["Si", 0.984, -3.466, 11.1], ["Pt", 2.829, 1.764, 12.91], ["Pt", 5.637, 1.212, 12.91], ["Si", 1.76, -0.48, 12.921], ["Si", 4.568, -2.497, 12.921], ["Pt", 2.849, -1.81, 14.502], ["Pt", 5.657, -1.167, 14.502], ["Si", 3.813, 0.367, 14.68], ["Si", 1.005, -3.344, 14.68]]}, "run_times": ["r²SCAN relaxation of a bulk crystal, in VASP, 2 runs (8 atoms): 146 to 396 s each on 16 vCPUs (AMD EPYC).", "r²SCAN bands of a bulk crystal, in VASP (8 atoms): 696 s on 32 vCPUs (AMD EPYC).", "PBEsol relaxation of a bulk crystal, in VASP, 2 runs (8 atoms): 35 to 185 s each on 16 vCPUs (Intel Xeon).", "PBEsol bands of a bulk crystal, in VASP (8 atoms): 383 s on 32 vCPUs (Intel Xeon).", "RPBE relaxation of a bulk crystal, in VASP, 2 runs (8 atoms): 37 to 181 s each on 16 vCPUs (AMD EPYC, Intel Xeon).", "RPBE bands of a bulk crystal, in VASP (8 atoms): 431 s on 32 vCPUs (AMD EPYC).", "PBEsol bands with spin–orbit coupling of a bulk crystal, in VASP (8 atoms): 1,578 s on 32 vCPUs (AMD EPYC).", "PBEsol relaxation of a film, in VASP, 2 runs (20 atoms): 310 to 535 s each on 32 vCPUs (AMD EPYC).", "r²SCAN relaxation of a film, in VASP (20 atoms): 516 s on 32 vCPUs (AMD EPYC).", "r²SCAN single point of a film, in VASP, 2 runs (20 atoms): 613 to 722 s each on 32 vCPUs (AMD EPYC).", "r²SCAN bands of a film, in VASP (20 atoms): 1,122 s on 32 vCPUs (AMD EPYC).", "r²SCAN single point of a bulk crystal, in VASP (8 atoms): 255 s on 16 vCPUs (Intel Xeon).", "PBEsol bands of a film, in VASP (20 atoms): 448 s on 32 vCPUs (AMD EPYC).", "PBEsol single point of a bulk crystal, in VASP (8 atoms): 108 s on 16 vCPUs (Intel Xeon).", "RPBE bands of a film, in VASP (20 atoms): 588 s on 32 vCPUs (AMD EPYC).", "RPBE single point of a bulk crystal, in VASP (8 atoms): 213 s on 16 vCPUs (AMD EPYC).", "PBEsol bands with spin–orbit coupling of a film, in VASP (20 atoms): 1,928 s on 32 vCPUs (AMD EPYC)."]}